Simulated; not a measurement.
{"material": "amorphous Mg₀.₆Lu₀.₄O₁.₂ on 4H-SiC", "family": "amorphous insulators on GaN and silicon carbide", "design": {"channel": "4H-SiC", "host": "Mg", "guest": "Lu", "share": 0.4, "nitrogen": 0}, "what": "one periodic stack of amorphous Mg₀.₆Lu₀.₄O₁.₂ and 4H-SiC(0001), with two interfaces", "formula": "Lu20Mg30C120H24O72Si120", "method": "Quenched from the melt with the learned potential PET-MAD, and partly relaxed in r²SCAN with the channel's inner planes held. The barriers use this stack's line-up, HSE06 edges for the channel, and dielectric-dependent PBE0 edges for the vibrating glass. The channel is two mirrored halves, whose backs are capped with hydrogen and face each other across a gap.", "check_against_measurements": {"summary": "Barriers for holes were compared with 18 photoemission values from three groups, mostly of simple oxides on GaN. A change of insulator within one group's values was 0.63 eV off, against 1.03 eV for predicting no change, but among the metal oxides alone it was hardly better than predicting no change. Barriers for electrons failed the same check (1.6 eV off, no better than no change), and oxynitrides, the interface's own dipole and the other properties are unchecked.", "properties": {"barrier for holes": {"bar": "missed, with an error in a change of 0.63 eV, where 0.5 was allowed and predicting no change gives 1.03", "least_change_taken_as_resolved": "0.65 eV"}}, "failed": {"barrier for electrons": "an error in a change of 1.63 eV, against a bar of 0.50 and 1.60 for predicting no change"}}, "known_limit": "Against 12 measured cases on GaN and SiC, ten of this method's conduction edges were within about 0.8 eV, as often high as low. MgO's was about 3 eV too low, and that of an oxide of Al and Ti 1.5 eV too high. So a change in the barrier for electrons between insulators was no better than predicting none.", "caveats": ["By our own rule, a cell is partly crystallised if its cations' strongest Bragg peak is over half a perfect crystal's. Glassy ones have 0.15 to 0.4 of it, and some lie between.", "The hybrid's gaps of these glasses can miss those of real films by about 2 eV either way. Silica's is 9.9 eV against a measured 8.9 (Afanas'ev and Stesmans, 2000), and MgO's barriers on GaN are 2.3 eV for holes and 0.1 for electrons, against a measured 1.2 and 2.8 (Supardan and colleagues, 2019)."], "why_null": "On GaN, this method put the conduction edge about 3 eV too low for MgO, and 1.5 eV too high for an oxide of Al and Ti, so it gives no barrier for electrons for insulators like those.", "quench_ps": 13.8, "partly_crystallised": false, "strongest_bragg_peak_of_the_cations": 0.325, "barriers_ev": {"electrons": null, "holes": 2.672}, "r2scan_gap_at_one_k_point_ev": 1.561, "largest_force_left_ev_angstrom": 0.117, "structure_from_learned_potential": {"lattice_angstrom": [[9.228, 5.328, 0.0], [-9.228, 5.328, 0.0], [0.0, 0.0, 46.191]], "sites_fractional": [["Si", 0.002, 0.5059, 0.5933], ["Si", 0.1687, 0.8385, 0.5944], ["Si", 0.0002, 0.0022, 0.5931], ["Si", 0.1703, 0.3363, 0.5935], ["Si", 0.3344, 0.67, 0.5957], ["Si", 0.335, 0.1711, 0.5933], ["Si", 0.5004, 0.5037, 0.5938], ["Si", 0.6668, 0.8399, 0.5935], ["Si", 0.4984, 0.0017, 0.5934], ["Si", 0.6711, 0.3417, 0.5923], ["Si", 0.8354, 0.6724, 0.5934], ["Si", 0.8394, 0.1731, 0.5932], ["C", 0.1691, 0.6714, 0.5806], ["C", 0.3348, 0.0045, 0.5798], ["C", 0.1677, 0.1687, 0.5798], ["C", 0.3347, 0.5036, 0.5804], ["C", 0.5, 0.8365, 0.5801], ["C", 0.5017, 0.3373, 0.5798], ["C", 0.6674, 0.6715, 0.5804], ["C", 0.8347, 0.0041, 0.5797], ["C", 0.6688, 0.1706, 0.5807], ["C", 0.836, 0.5062, 0.5793], ["C", 0.0014, 0.8367, 0.5797], ["C", 0.004, 0.3388, 0.5798], ["Si", 0.1673, 0.6676, 0.5394], ["Si", 0.3333, 0.0005, 0.5389], ["Si", 0.1668, 0.1669, 0.5388], ["Si", 0.3335, 0.5009, 0.5392], ["Si", 0.4996, 0.8335, 0.5391], ["Si", 0.5, 0.3339, 0.5388], ["Si", 0.6666, 0.6675, 0.5391], ["Si", 0.8334, 0.0005, 0.5388], ["Si", 0.6669, 0.167, 0.5391], ["Si", 0.834, 0.5014, 0.5386], ["Si", 0.0003, 0.8337, 0.5389], ["Si", 0.0009, 0.3344, 0.5389], ["C", 0.1667, 0.5, 0.5253], ["C", 0.3333, 0.8333, 0.5253], ["C", 0.1667, 1.0, 0.5253], ["C", 0.3333, 0.3333, 0.5253], ["C", 0.5, 0.6667, 0.5253], ["C", 0.5, 0.1667, 0.5253], ["C", 0.6667, 0.5, 0.5253], ["C", 0.8333, 0.8333, 0.5253], ["C", 0.6667, 1.0, 0.5253], ["C", 0.8333, 0.3333, 0.5253], ["C", 0.0, 0.6667, 0.5253], ["C", 0.0, 0.1667, 0.5253], ["Si", 0.1667, 0.5, 0.4843], ["Si", 0.3333, 0.8333, 0.4843], ["Si", 0.1667, 1.0, 0.4843], ["Si", 0.3333, 0.3333, 0.4843], ["Si", 0.5, 0.6667, 0.4843], ["Si", 0.5, 0.1667, 0.4843], ["Si", 0.6667, 0.5, 0.4843], ["Si", 0.8333, 0.8333, 0.4843], ["Si", 0.6667, 1.0, 0.4843], ["Si", 0.8333, 0.3333, 0.4843], ["Si", 0.0, 0.6667, 0.4843], ["Si", 0.0, 0.1667, 0.4843], ["C", 0.1667, 0.6667, 0.4706], ["C", 0.3333, 0.0, 0.4706], ["C", 0.1667, 0.1667, 0.4706], ["C", 0.3333, 0.5, 0.4706], ["C", 0.5, 0.8333, 0.4706], ["C", 0.5, 0.3333, 0.4706], ["C", 0.6667, 0.6667, 0.4706], ["C", 0.8333, 0.0, 0.4706], ["C", 0.6667, 0.1667, 0.4706], ["C", 0.8333, 0.5, 0.4706], ["C", 0.0, 0.8333, 0.4706], ["C", 0.0, 0.3333, 0.4706], ["Si", 0.1667, 0.6667, 0.4297], ["Si", 0.3333, 0.0, 0.4297], ["Si", 0.1667, 0.1667, 0.4297], ["Si", 0.3333, 0.5, 0.4297], ["Si", 0.5, 0.8333, 0.4297], ["Si", 0.5, 0.3333, 0.4297], ["Si", 0.6667, 0.6667, 0.4297], ["Si", 0.8333, 0.0, 0.4297], ["Si", 0.6667, 0.1667, 0.4297], ["Si", 0.8333, 0.5, 0.4297], ["Si", 0.0, 0.8333, 0.4297], ["Si", 0.0, 0.3333, 0.4297], ["C", 1.0, 0.5, 0.4162], ["C", 0.1667, 0.8333, 0.4162], ["C", 0.0, 0.0, 0.4162], ["C", 0.1667, 0.3333, 0.4162], ["C", 0.3333, 0.6667, 0.4162], ["C", 0.3333, 0.1667, 0.4162], ["C", 0.5, 0.5, 0.4162], ["C", 0.6667, 0.8333, 0.4162], ["C", 0.5, 1.0, 0.4162], ["C", 0.6667, 0.3333, 0.4162], ["C", 0.8333, 0.6667, 0.4162], ["C", 0.8333, 0.1667, 0.4162], ["Si", 1.0, 0.5, 0.3752], ["Si", 0.1667, 0.8333, 0.3752], ["Si", 0.0, 0.0, 0.3752], ["Si", 0.1667, 0.3333, 0.3752], ["Si", 0.3333, 0.6667, 0.3752], ["Si", 0.3333, 0.1667, 0.3752], ["Si", 0.5, 0.5, 0.3752], ["Si", 0.6667, 0.8333, 0.3752], ["Si", 0.5, 1.0, 0.3752], ["Si", 0.6667, 0.3333, 0.3752], ["Si", 0.8333, 0.6667, 0.3752], ["Si", 0.8333, 0.1667, 0.3752], ["C", 0.1667, 0.6667, 0.3616], ["C", 0.3333, 0.0, 0.3616], ["C", 0.1667, 0.1667, 0.3616], ["C", 0.3333, 0.5, 0.3616], ["C", 0.5, 0.8333, 0.3616], ["C", 0.5, 0.3333, 0.3616], ["C", 0.6667, 0.6667, 0.3616], ["C", 0.8333, 0.0, 0.3616], ["C", 0.6667, 0.1667, 0.3616], ["C", 0.8333, 0.5, 0.3616], ["C", 0.0, 0.8333, 0.3616], ["C", 0.0, 0.3333, 0.3616], ["H", 0.1667, 0.6667, 0.3384], ["H", 0.3333, 0.0, 0.3384], ["H", 0.1667, 0.1667, 0.3384], ["H", 0.3333, 0.5, 0.3384], ["H", 0.5, 0.8333, 0.3384], ["H", 0.5, 0.3333, 0.3384], ["H", 0.6667, 0.6667, 0.3384], ["H", 0.8333, 0.0, 0.3384], ["H", 0.6667, 0.1667, 0.3384], ["H", 0.8333, 0.5, 0.3384], ["H", 0.0, 0.8333, 0.3384], ["H", 0.0, 0.3333, 0.3384], ["Si", 0.0015, 0.5063, 0.001], ["Si", 0.1659, 0.8371, 0.0016], ["Si", 0.9975, 0.9981, 0.9996], ["Si", 0.1658, 0.3347, 0.9998], ["Si", 0.333, 0.67, 0.0015], ["Si", 0.3294, 0.1656, 0.9998], ["Si", 0.5015, 0.4978, 0.9994], ["Si", 0.6622, 0.8305, 0.0001], ["Si", 0.4983, 0.0037, 0.9986], ["Si", 0.6716, 0.3329, 0.0011], ["Si", 0.8314, 0.6651, 0.9998], ["Si", 0.831, 0.1671, 0.0], ["C", 0.1675, 0.67, 0.0147], ["C", 0.3335, 0.0024, 0.0139], ["C", 0.1634, 0.1666, 0.0134], ["C", 0.3348, 0.5008, 0.0129], ["C", 0.4998, 0.8368, 0.0134], ["C", 0.5005, 0.3321, 0.0127], ["C", 0.6649, 0.6655, 0.0133], ["C", 0.8309, 0.9991, 0.0127], ["C", 0.6659, 0.1649, 0.014], ["C", 0.834, 0.5021, 0.0144], ["C", 0.9967, 0.8331, 0.0138], ["C", 0.9987, 0.335, 0.0131], ["Si", 0.1668, 0.6673, 0.0551], ["Si", 0.3338, 0.0007, 0.0546], ["Si", 0.1659, 0.1664, 0.0544], ["Si", 0.3338, 0.4999, 0.0544], ["Si", 0.5002, 0.8345, 0.0545], ["Si", 0.5, 0.3331, 0.0543], ["Si", 0.6662, 0.6663, 0.0544], ["Si", 0.8329, 0.9998, 0.0543], ["Si", 0.6664, 0.166, 0.0547], ["Si", 0.8336, 0.5006, 0.0549], ["Si", 0.9992, 0.8334, 0.0546], ["Si", 0.9996, 0.3334, 0.0544], ["C", 0.1667, 0.5, 0.068], ["C", 0.3333, 0.8333, 0.068], ["C", 0.1667, 1.0, 0.068], ["C", 0.3333, 0.3333, 0.068], ["C", 0.5, 0.6667, 0.068], ["C", 0.5, 0.1667, 0.068], ["C", 0.6667, 0.5, 0.068], ["C", 0.8333, 0.8333, 0.068], ["C", 0.6667, 1.0, 0.068], ["C", 0.8333, 0.3333, 0.068], ["C", 0.0, 0.6667, 0.068], ["C", 0.0, 0.1667, 0.068], ["Si", 0.1667, 0.5, 0.109], ["Si", 0.3333, 0.8333, 0.109], ["Si", 0.1667, 1.0, 0.109], ["Si", 0.3333, 0.3333, 0.109], ["Si", 0.5, 0.6667, 0.109], ["Si", 0.5, 0.1667, 0.109], ["Si", 0.6667, 0.5, 0.109], ["Si", 0.8333, 0.8333, 0.109], ["Si", 0.6667, 1.0, 0.109], ["Si", 0.8333, 0.3333, 0.109], ["Si", 0.0, 0.6667, 0.109], ["Si", 0.0, 0.1667, 0.109], ["C", 0.1667, 0.6667, 0.1227], ["C", 0.3333, 0.0, 0.1227], ["C", 0.1667, 0.1667, 0.1227], ["C", 0.3333, 0.5, 0.1227], ["C", 0.5, 0.8333, 0.1227], ["C", 0.5, 0.3333, 0.1227], ["C", 0.6667, 0.6667, 0.1227], ["C", 0.8333, 0.0, 0.1227], ["C", 0.6667, 0.1667, 0.1227], ["C", 0.8333, 0.5, 0.1227], ["C", 0.0, 0.8333, 0.1227], ["C", 0.0, 0.3333, 0.1227], ["Si", 0.1667, 0.6667, 0.1635], ["Si", 0.3333, 0.0, 0.1635], ["Si", 0.1667, 0.1667, 0.1635], ["Si", 0.3333, 0.5, 0.1635], ["Si", 0.5, 0.8333, 0.1635], ["Si", 0.5, 0.3333, 0.1635], ["Si", 0.6667, 0.6667, 0.1635], ["Si", 0.8333, 0.0, 0.1635], ["Si", 0.6667, 0.1667, 0.1635], ["Si", 0.8333, 0.5, 0.1635], ["Si", 0.0, 0.8333, 0.1635], ["Si", 0.0, 0.3333, 0.1635], ["C", 1.0, 0.5, 0.177], ["C", 0.1667, 0.8333, 0.177], ["C", 0.0, 0.0, 0.177], ["C", 0.1667, 0.3333, 0.177], ["C", 0.3333, 0.6667, 0.177], ["C", 0.3333, 0.1667, 0.177], ["C", 0.5, 0.5, 0.177], ["C", 0.6667, 0.8333, 0.177], ["C", 0.5, 1.0, 0.177], ["C", 0.6667, 0.3333, 0.177], ["C", 0.8333, 0.6667, 0.177], ["C", 0.8333, 0.1667, 0.177], ["Si", 1.0, 0.5, 0.218], ["Si", 0.1667, 0.8333, 0.218], ["Si", 0.0, 0.0, 0.218], ["Si", 0.1667, 0.3333, 0.218], ["Si", 0.3333, 0.6667, 0.218], ["Si", 0.3333, 0.1667, 0.218], ["Si", 0.5, 0.5, 0.218], ["Si", 0.6667, 0.8333, 0.218], ["Si", 0.5, 1.0, 0.218], ["Si", 0.6667, 0.3333, 0.218], ["Si", 0.8333, 0.6667, 0.218], ["Si", 0.8333, 0.1667, 0.218], ["C", 0.1667, 0.6667, 0.2317], ["C", 0.3333, 0.0, 0.2317], ["C", 0.1667, 0.1667, 0.2317], ["C", 0.3333, 0.5, 0.2317], ["C", 0.5, 0.8333, 0.2317], ["C", 0.5, 0.3333, 0.2317], ["C", 0.6667, 0.6667, 0.2317], ["C", 0.8333, 0.0, 0.2317], ["C", 0.6667, 0.1667, 0.2317], ["C", 0.8333, 0.5, 0.2317], ["C", 0.0, 0.8333, 0.2317], ["C", 0.0, 0.3333, 0.2317], ["H", 0.1667, 0.6667, 0.2549], ["H", 0.3333, 0.0, 0.2549], ["H", 0.1667, 0.1667, 0.2549], ["H", 0.3333, 0.5, 0.2549], ["H", 0.5, 0.8333, 0.2549], ["H", 0.5, 0.3333, 0.2549], ["H", 0.6667, 0.6667, 0.2549], ["H", 0.8333, 0.0, 0.2549], ["H", 0.6667, 0.1667, 0.2549], ["H", 0.8333, 0.5, 0.2549], ["H", 0.0, 0.8333, 0.2549], ["H", 0.0, 0.3333, 0.2549], ["Lu", 0.9865, 0.8008, 0.9338], ["Mg", 0.4141, 0.0724, 0.7098], ["O", 0.1679, 0.0194, 0.6791], ["O", 0.3657, 0.8932, 0.6863], ["Lu", 0.0302, 0.0486, 0.878], ["Mg", 0.0113, 0.8417, 0.6535], ["O", 0.5232, 0.7153, 0.6876], ["O", 0.1473, 0.6856, 0.7473], ["O", 0.4978, 0.0174, 0.9633], ["Mg", 0.3643, 0.5598, 0.7065], ["O", 0.5027, 0.3712, 0.8047], ["Mg", 0.6597, 0.1715, 0.9364], ["O", 0.5723, 0.7093, 0.8994], ["O", 0.1631, 0.3337, 0.9644], ["O", 0.3522, 0.7664, 0.8627], ["O", 0.6922, 0.0258, 0.6781], ["O", 0.6442, 0.5077, 0.8557], ["O", 0.3337, 0.6768, 0.9659], ["Mg", 0.1579, 0.159, 0.6512], ["O", 0.8311, 0.3254, 0.9079], ["Lu", 0.1731, 0.7102, 0.7015], ["O", 0.8823, 0.6174, 0.7987], ["O", 0.9923, 0.2146, 0.8583], ["Mg", 0.8591, 0.4677, 0.8781], ["O", 0.078, 0.4372, 0.7981], ["O", 0.1716, 0.3276, 0.6291], ["O", 0.7982, 0.5525, 0.738], ["O", 0.8475, 0.8467, 0.68], ["O", 0.8387, 0.6773, 0.6292], ["Lu", 0.3434, 0.0396, 0.9312], ["O", 0.8126, 0.0926, 0.7981], ["O", 0.0917, 0.1462, 0.7692], ["O", 0.9558, 0.8736, 0.7407], ["O", 0.3367, 0.1797, 0.6293], ["O", 0.0349, 0.6117, 0.8539], ["Lu", 0.7181, 0.4323, 0.8195], ["O", 0.6944, 0.3333, 0.9663], ["O", 0.9889, 0.6809, 0.6811], ["O", 0.0155, 0.5243, 0.9657], ["O", 0.5295, 0.2334, 0.9183], ["Mg", 0.016, 0.7639, 0.8261], ["O", 0.5981, 0.2101, 0.7322], ["Mg", 0.621, 0.897, 0.71], ["Lu", 0.239, 0.6049, 0.8307], ["O", 0.5122, 0.0623, 0.792], ["O", 0.8002, 0.0331, 0.7312], ["Mg", 0.471, 0.8322, 0.6557], ["O", 0.4905, 0.9997, 0.6294], ["Mg", 0.6986, 0.3811, 0.7072], ["Mg", 0.1348, 0.99, 0.7655], ["O", 0.686, 0.9745, 0.8506], ["Mg", 0.5423, 0.8612, 0.8794], ["Lu", 0.5117, 0.7028, 0.7691], ["Lu", 0.9421, 0.5037, 0.7637], ["O", 0.1635, 0.8397, 0.9665], ["O", 0.734, 0.8015, 0.7849], ["Lu", 0.4937, 0.229, 0.771], ["O", 0.5056, 0.5006, 0.6293], ["O", 0.2928, 0.4582, 0.8509], ["O", 0.9914, 0.9917, 0.9634], ["O", 0.1882, 0.0746, 0.9086], ["Mg", 0.9387, 0.2725, 0.8215], ["O", 0.5118, 0.4982, 0.9627], ["O", 0.3115, 0.1604, 0.9647], ["Lu", 0.6548, 0.6766, 0.6572], ["Mg", 0.8521, 0.6962, 0.7064], ["O", 0.5151, 0.8739, 0.747], ["Mg", 0.3244, 0.01, 0.6541], ["Mg", 0.1542, 0.1705, 0.9424], ["O", 0.1673, 0.5276, 0.9103], ["O", 0.1842, 0.5227, 0.6919], ["Mg", 0.0061, 0.0051, 0.7035], ["O", 0.3793, 0.7217, 0.798], ["O", 0.9931, 0.5028, 0.6287], ["Mg", 0.1457, 0.3763, 0.881], ["Lu", 0.3196, 0.8641, 0.7736], ["O", 0.8256, 0.6569, 0.9644], ["Mg", 0.7882, 0.9219, 0.8217], ["Lu", 0.8054, 0.9889, 0.9354], ["Mg", 0.8848, 0.9947, 0.7638], ["O", 0.8825, 0.8868, 0.9066], ["O", 0.162, 0.8878, 0.7987], ["Lu", 0.7063, 0.1279, 0.7598], ["O", 0.0122, 0.1767, 0.6803], ["O", 0.6613, 0.0214, 0.9091], ["Lu", 0.6688, 0.176, 0.654], ["O", 0.8482, 0.1776, 0.6289], ["O", 0.6793, 0.3553, 0.6281], ["Mg", 0.8511, 0.5233, 0.6536], ["O", 0.7359, 0.3223, 0.7832], ["O", 0.9412, 0.3206, 0.7424], ["O", 0.668, 0.8498, 0.6294], ["O", 0.3408, 0.6738, 0.6305], ["Mg", 0.1817, 0.6829, 0.9454], ["O", 0.7717, 0.2869, 0.8448], ["O", 0.8268, 0.1662, 0.9638], ["Mg", 0.8718, 0.2008, 0.7048], ["Lu", 0.0549, 0.3885, 0.6577], ["Mg", 0.6436, 0.0887, 0.8231], ["Lu", 0.1406, 0.356, 0.7614], ["Mg", 0.1815, 0.6937, 0.8848], ["O", 0.0135, 0.1878, 0.9142], ["Lu", 0.4755, 0.6473, 0.9395], ["O", 0.3608, 0.5083, 0.7466], ["O", 0.9122, 0.8639, 0.8465], ["Mg", 0.8334, 0.7064, 0.767], ["Mg", 0.4503, 0.4332, 0.8396], ["Mg", 0.7925, 0.1653, 0.8778], ["Mg", 0.8395, 0.0104, 0.6531], ["Lu", 0.9988, 0.3586, 0.9373], ["O", 0.6504, 0.8188, 0.964], ["O", 0.1711, 0.8549, 0.6293], ["O", 0.1786, 0.8084, 0.915], ["O", 0.6784, 0.5133, 0.6799], ["Lu", 0.747, 0.7061, 0.8776], ["O", 0.8282, 0.6021, 0.9055], ["O", 0.8401, 0.3458, 0.6812], ["O", 0.3188, 0.0461, 0.7481], ["Lu", 0.6561, 0.4455, 0.9347], ["O", 0.5035, 0.1997, 0.6766], ["O", 0.9957, 0.001, 0.6289], ["Mg", 0.5146, 0.3456, 0.65]]}, "structure_after_r2scan": {"lattice_angstrom": [[9.228, 5.328, 0.0], [-9.228, 5.328, 0.0], [0.0, 0.0, 46.191]], "sites_fractional": [["Si", 0.001, 0.5014, 0.593], ["Si", 0.1674, 0.8339, 0.5939], ["Si", 0.9982, 0.9969, 0.5928], ["Si", 0.1692, 0.3316, 0.5932], ["Si", 0.3323, 0.6648, 0.5952], ["Si", 0.3338, 0.1662, 0.5935], ["Si", 0.498, 0.4973, 0.5936], ["Si", 0.665, 0.8349, 0.5934], ["Si", 0.4967, 0.9966, 0.5934], ["Si", 0.6692, 0.3362, 0.5924], ["Si", 0.8344, 0.6676, 0.5931], ["Si", 0.8378, 0.1683, 0.5928], ["C", 0.1675, 0.6673, 0.5803], ["C", 0.3337, 0.0005, 0.5798], ["C", 0.1665, 0.1641, 0.5798], ["C", 0.3336, 0.4993, 0.5801], ["C", 0.4987, 0.8323, 0.58], ["C", 0.5003, 0.3325, 0.5797], ["C", 0.6659, 0.6669, 0.5806], ["C", 0.8331, 0.9997, 0.5796], ["C", 0.6672, 0.1662, 0.5806], ["C", 0.8343, 0.5015, 0.5793], ["C", 0.0, 0.8324, 0.5795], ["C", 0.0028, 0.3346, 0.5797], ["Si", 0.167, 0.6669, 0.5393], ["Si", 0.3333, 0.9999, 0.539], ["Si", 0.1667, 0.166, 0.5389], ["Si", 0.3333, 0.5001, 0.5392], ["Si", 0.4994, 0.8328, 0.5391], ["Si", 0.4997, 0.3329, 0.5388], ["Si", 0.6663, 0.6667, 0.5392], ["Si", 0.8331, 0.9998, 0.5388], ["Si", 0.6665, 0.1662, 0.5391], ["Si", 0.8337, 0.5006, 0.5387], ["Si", 0.0, 0.8329, 0.5388], ["Si", 0.0008, 0.3337, 0.5389], ["C", 0.1667, 0.5, 0.5253], ["C", 0.3333, 0.8333, 0.5253], ["C", 0.1667, 1.0, 0.5253], ["C", 0.3333, 0.3333, 0.5253], ["C", 0.5, 0.6667, 0.5253], ["C", 0.5, 0.1667, 0.5253], ["C", 0.6667, 0.5, 0.5253], ["C", 0.8333, 0.8333, 0.5253], ["C", 0.6667, 1.0, 0.5253], ["C", 0.8333, 0.3333, 0.5253], ["C", 0.0, 0.6667, 0.5253], ["C", 0.0, 0.1667, 0.5253], ["Si", 0.1667, 0.5, 0.4843], ["Si", 0.3333, 0.8333, 0.4843], ["Si", 0.1667, 1.0, 0.4843], ["Si", 0.3333, 0.3333, 0.4843], ["Si", 0.5, 0.6667, 0.4843], ["Si", 0.5, 0.1667, 0.4843], ["Si", 0.6667, 0.5, 0.4843], ["Si", 0.8333, 0.8333, 0.4843], ["Si", 0.6667, 1.0, 0.4843], ["Si", 0.8333, 0.3333, 0.4843], ["Si", 0.0, 0.6667, 0.4843], ["Si", 0.0, 0.1667, 0.4843], ["C", 0.1667, 0.6667, 0.4706], ["C", 0.3333, 0.0, 0.4706], ["C", 0.1667, 0.1667, 0.4706], ["C", 0.3333, 0.5, 0.4706], ["C", 0.5, 0.8333, 0.4706], ["C", 0.5, 0.3333, 0.4706], ["C", 0.6667, 0.6667, 0.4706], ["C", 0.8333, 0.0, 0.4706], ["C", 0.6667, 0.1667, 0.4706], ["C", 0.8333, 0.5, 0.4706], ["C", 0.0, 0.8333, 0.4706], ["C", 0.0, 0.3333, 0.4706], ["Si", 0.1667, 0.6667, 0.4297], ["Si", 0.3333, 0.0, 0.4297], ["Si", 0.1667, 0.1667, 0.4297], ["Si", 0.3333, 0.5, 0.4297], ["Si", 0.5, 0.8333, 0.4297], ["Si", 0.5, 0.3333, 0.4297], ["Si", 0.6667, 0.6667, 0.4297], ["Si", 0.8333, 0.0, 0.4297], ["Si", 0.6667, 0.1667, 0.4297], ["Si", 0.8333, 0.5, 0.4297], ["Si", 0.0, 0.8333, 0.4297], ["Si", 0.0, 0.3333, 0.4297], ["C", 1.0, 0.5, 0.4162], ["C", 0.1667, 0.8333, 0.4162], ["C", 0.0, 0.0, 0.4162], ["C", 0.1667, 0.3333, 0.4162], ["C", 0.3333, 0.6667, 0.4162], ["C", 0.3333, 0.1667, 0.4162], ["C", 0.5, 0.5, 0.4162], ["C", 0.6667, 0.8333, 0.4162], ["C", 0.5, 1.0, 0.4162], ["C", 0.6667, 0.3333, 0.4162], ["C", 0.8333, 0.6667, 0.4162], ["C", 0.8333, 0.1667, 0.4162], ["Si", 1.0, 0.5, 0.3752], ["Si", 0.1667, 0.8333, 0.3752], ["Si", 0.0, 0.0, 0.3752], ["Si", 0.1667, 0.3333, 0.3752], ["Si", 0.3333, 0.6667, 0.3752], ["Si", 0.3333, 0.1667, 0.3752], ["Si", 0.5, 0.5, 0.3752], ["Si", 0.6667, 0.8333, 0.3752], ["Si", 0.5, 1.0, 0.3752], ["Si", 0.6667, 0.3333, 0.3752], ["Si", 0.8333, 0.6667, 0.3752], ["Si", 0.8333, 0.1667, 0.3752], ["C", 0.1667, 0.6667, 0.3616], ["C", 0.3333, 0.0, 0.3616], ["C", 0.1667, 0.1667, 0.3616], ["C", 0.3333, 0.5, 0.3616], ["C", 0.5, 0.8333, 0.3616], ["C", 0.5, 0.3333, 0.3616], ["C", 0.6667, 0.6667, 0.3616], ["C", 0.8333, 0.0, 0.3616], ["C", 0.6667, 0.1667, 0.3616], ["C", 0.8333, 0.5, 0.3616], ["C", 0.0, 0.8333, 0.3616], ["C", 0.0, 0.3333, 0.3616], ["H", 0.1667, 0.6667, 0.3384], ["H", 0.3333, 0.0, 0.3384], ["H", 0.1667, 0.1667, 0.3384], ["H", 0.3333, 0.5, 0.3384], ["H", 0.5, 0.8333, 0.3384], ["H", 0.5, 0.3333, 0.3384], ["H", 0.6667, 0.6667, 0.3384], ["H", 0.8333, 0.0, 0.3384], ["H", 0.6667, 0.1667, 0.3384], ["H", 0.8333, 0.5, 0.3384], ["H", 0.0, 0.8333, 0.3384], ["H", 0.0, 0.3333, 0.3384], ["Si", 0.0009, 0.5041, 0.0007], ["Si", 0.1662, 0.8379, 0.0015], ["Si", 0.9952, 0.9961, 0.9994], ["Si", 0.1681, 0.3343, 0.9997], ["Si", 0.3342, 0.6705, 0.0017], ["Si", 0.3302, 0.165, 0.9997], ["Si", 0.5013, 0.4968, 0.9996], ["Si", 0.6582, 0.8259, 0.9993], ["Si", 0.4997, 0.0029, 0.9985], ["Si", 0.6719, 0.3324, 0.0008], ["Si", 0.8319, 0.6647, 0.9998], ["Si", 0.831, 0.1653, 0.9993], ["C", 0.1669, 0.6694, 0.0143], ["C", 0.3344, 0.002, 0.0137], ["C", 0.1633, 0.1653, 0.0131], ["C", 0.3351, 0.5008, 0.013], ["C", 0.4996, 0.8364, 0.0136], ["C", 0.5006, 0.3311, 0.0127], ["C", 0.665, 0.6641, 0.0133], ["C", 0.8288, 0.9967, 0.0122], ["C", 0.667, 0.1648, 0.0137], ["C", 0.8343, 0.5012, 0.0142], ["C", 0.997, 0.8328, 0.0137], ["C", 0.9995, 0.3335, 0.0126], ["Si", 0.1666, 0.6672, 0.0549], ["Si", 0.334, 0.0005, 0.0545], ["Si", 0.1657, 0.166, 0.0542], ["Si", 0.334, 0.5, 0.0544], ["Si", 0.5003, 0.8346, 0.0544], ["Si", 0.5001, 0.3329, 0.0542], ["Si", 0.6662, 0.666, 0.0543], ["Si", 0.8321, 0.9992, 0.054], ["Si", 0.6665, 0.1658, 0.0544], ["Si", 0.8336, 0.5004, 0.0547], ["Si", 0.9991, 0.8332, 0.0546], ["Si", 0.9995, 0.333, 0.0542], ["C", 0.1667, 0.5, 0.068], ["C", 0.3333, 0.8333, 0.068], ["C", 0.1667, 1.0, 0.068], ["C", 0.3333, 0.3333, 0.068], ["C", 0.5, 0.6667, 0.068], ["C", 0.5, 0.1667, 0.068], ["C", 0.6667, 0.5, 0.068], ["C", 0.8333, 0.8333, 0.068], ["C", 0.6667, 1.0, 0.068], ["C", 0.8333, 0.3333, 0.068], ["C", 0.0, 0.6667, 0.068], ["C", 0.0, 0.1667, 0.068], ["Si", 0.1667, 0.5, 0.109], ["Si", 0.3333, 0.8333, 0.109], ["Si", 0.1667, 1.0, 0.109], ["Si", 0.3333, 0.3333, 0.109], ["Si", 0.5, 0.6667, 0.109], ["Si", 0.5, 0.1667, 0.109], ["Si", 0.6667, 0.5, 0.109], ["Si", 0.8333, 0.8333, 0.109], ["Si", 0.6667, 1.0, 0.109], ["Si", 0.8333, 0.3333, 0.109], ["Si", 0.0, 0.6667, 0.109], ["Si", 0.0, 0.1667, 0.109], ["C", 0.1667, 0.6667, 0.1227], ["C", 0.3333, 0.0, 0.1227], ["C", 0.1667, 0.1667, 0.1227], ["C", 0.3333, 0.5, 0.1227], ["C", 0.5, 0.8333, 0.1227], ["C", 0.5, 0.3333, 0.1227], ["C", 0.6667, 0.6667, 0.1227], ["C", 0.8333, 0.0, 0.1227], ["C", 0.6667, 0.1667, 0.1227], ["C", 0.8333, 0.5, 0.1227], ["C", 0.0, 0.8333, 0.1227], ["C", 0.0, 0.3333, 0.1227], ["Si", 0.1667, 0.6667, 0.1635], ["Si", 0.3333, 0.0, 0.1635], ["Si", 0.1667, 0.1667, 0.1635], ["Si", 0.3333, 0.5, 0.1635], ["Si", 0.5, 0.8333, 0.1635], ["Si", 0.5, 0.3333, 0.1635], ["Si", 0.6667, 0.6667, 0.1635], ["Si", 0.8333, 0.0, 0.1635], ["Si", 0.6667, 0.1667, 0.1635], ["Si", 0.8333, 0.5, 0.1635], ["Si", 0.0, 0.8333, 0.1635], ["Si", 0.0, 0.3333, 0.1635], ["C", 1.0, 0.5, 0.177], ["C", 0.1667, 0.8333, 0.177], ["C", 0.0, 0.0, 0.177], ["C", 0.1667, 0.3333, 0.177], ["C", 0.3333, 0.6667, 0.177], ["C", 0.3333, 0.1667, 0.177], ["C", 0.5, 0.5, 0.177], ["C", 0.6667, 0.8333, 0.177], ["C", 0.5, 1.0, 0.177], ["C", 0.6667, 0.3333, 0.177], ["C", 0.8333, 0.6667, 0.177], ["C", 0.8333, 0.1667, 0.177], ["Si", 1.0, 0.5, 0.218], ["Si", 0.1667, 0.8333, 0.218], ["Si", 0.0, 0.0, 0.218], ["Si", 0.1667, 0.3333, 0.218], ["Si", 0.3333, 0.6667, 0.218], ["Si", 0.3333, 0.1667, 0.218], ["Si", 0.5, 0.5, 0.218], ["Si", 0.6667, 0.8333, 0.218], ["Si", 0.5, 1.0, 0.218], ["Si", 0.6667, 0.3333, 0.218], ["Si", 0.8333, 0.6667, 0.218], ["Si", 0.8333, 0.1667, 0.218], ["C", 0.1667, 0.6667, 0.2317], ["C", 0.3333, 0.0, 0.2317], ["C", 0.1667, 0.1667, 0.2317], ["C", 0.3333, 0.5, 0.2317], ["C", 0.5, 0.8333, 0.2317], ["C", 0.5, 0.3333, 0.2317], ["C", 0.6667, 0.6667, 0.2317], ["C", 0.8333, 0.0, 0.2317], ["C", 0.6667, 0.1667, 0.2317], ["C", 0.8333, 0.5, 0.2317], ["C", 0.0, 0.8333, 0.2317], ["C", 0.0, 0.3333, 0.2317], ["H", 0.1667, 0.6667, 0.2549], ["H", 0.3333, 0.0, 0.2549], ["H", 0.1667, 0.1667, 0.2549], ["H", 0.3333, 0.5, 0.2549], ["H", 0.5, 0.8333, 0.2549], ["H", 0.5, 0.3333, 0.2549], ["H", 0.6667, 0.6667, 0.2549], ["H", 0.8333, 0.0, 0.2549], ["H", 0.6667, 0.1667, 0.2549], ["H", 0.8333, 0.5, 0.2549], ["H", 0.0, 0.8333, 0.2549], ["H", 0.0, 0.3333, 0.2549], ["Lu", 0.9915, 0.8048, 0.9328], ["Mg", 0.4437, 0.0476, 0.7102], ["O", 0.1565, 0.0048, 0.6782], ["O", 0.3592, 0.8767, 0.6847], ["Lu", 0.0325, 0.0314, 0.8777], ["Mg", 0.01, 0.8321, 0.653], ["O", 0.5196, 0.6982, 0.6857], ["O", 0.1558, 0.6578, 0.7468], ["O", 0.5023, 0.0179, 0.9629], ["Mg", 0.3628, 0.5463, 0.7056], ["O", 0.521, 0.3286, 0.8078], ["Mg", 0.6666, 0.1777, 0.9355], ["O", 0.5646, 0.6833, 0.9026], ["O", 0.1733, 0.3361, 0.964], ["O", 0.3572, 0.7449, 0.8616], ["O", 0.6937, 0.0179, 0.6799], ["O", 0.6803, 0.4926, 0.8571], ["O", 0.3338, 0.6788, 0.9662], ["Mg", 0.1539, 0.1487, 0.6507], ["O", 0.8456, 0.332, 0.9069], ["Lu", 0.1697, 0.6971, 0.7007], ["O", 0.8964, 0.581, 0.7987], ["O", 0.0038, 0.1989, 0.8577], ["Mg", 0.8582, 0.4838, 0.881], ["O", 0.0906, 0.4038, 0.7989], ["O", 0.1692, 0.3191, 0.6286], ["O", 0.8065, 0.5239, 0.7372], ["O", 0.8321, 0.832, 0.6825], ["O", 0.8373, 0.6699, 0.6291], ["Lu", 0.3497, 0.0366, 0.9321], ["O", 0.8256, 0.0476, 0.7981], ["O", 0.1107, 0.1158, 0.768], ["O", 0.9675, 0.8416, 0.7402], ["O", 0.3359, 0.1709, 0.6297], ["O", 0.0372, 0.5793, 0.8553], ["Lu", 0.7387, 0.3909, 0.8206], ["O", 0.6953, 0.3341, 0.9659], ["O", 0.9875, 0.6708, 0.68], ["O", 0.0153, 0.5184, 0.9651], ["O", 0.5308, 0.238, 0.9182], ["Mg", 0.0299, 0.7313, 0.8263], ["O", 0.6216, 0.1833, 0.7327], ["Mg", 0.6618, 0.869, 0.7074], ["Lu", 0.2526, 0.5692, 0.831], ["O", 0.5299, 0.0184, 0.7918], ["O", 0.8323, 0.0137, 0.7299], ["Mg", 0.4665, 0.8173, 0.6556], ["O", 0.4895, 0.9927, 0.6294], ["Mg", 0.694, 0.3578, 0.7063], ["Mg", 0.1513, 0.957, 0.7632], ["O", 0.6845, 0.8784, 0.8496], ["Mg", 0.5443, 0.8359, 0.8804], ["Lu", 0.5251, 0.6688, 0.768], ["Lu", 0.951, 0.4717, 0.7622], ["O", 0.1652, 0.8442, 0.9661], ["O", 0.7476, 0.7628, 0.7836], ["Lu", 0.5126, 0.1895, 0.7729], ["O", 0.5018, 0.4882, 0.6291], ["O", 0.3161, 0.4303, 0.8527], ["O", 0.9858, 0.9881, 0.9631], ["O", 0.174, 0.0444, 0.911], ["Mg", 0.9392, 0.2344, 0.8201], ["O", 0.5048, 0.4899, 0.963], ["O", 0.3131, 0.1578, 0.9644], ["Lu", 0.6529, 0.6628, 0.6558], ["Mg", 0.8489, 0.6742, 0.7061], ["O", 0.5426, 0.8434, 0.7455], ["Mg", 0.3183, 0.9985, 0.6547], ["Mg", 0.151, 0.1605, 0.9431], ["O", 0.2028, 0.5166, 0.912], ["O", 0.1853, 0.5143, 0.6907], ["Mg", 0.0004, 0.9936, 0.7037], ["O", 0.3904, 0.6826, 0.7976], ["O", 0.991, 0.4947, 0.6283], ["Mg", 0.1602, 0.3544, 0.8823], ["Lu", 0.3306, 0.8266, 0.7731], ["O", 0.8295, 0.6579, 0.9643], ["Mg", 0.8103, 0.8769, 0.8198], ["Lu", 0.7879, 0.9685, 0.9364], ["Mg", 0.9028, 0.9625, 0.7634], ["O", 0.8739, 0.883, 0.9057], ["O", 0.173, 0.8506, 0.7972], ["Lu", 0.7227, 0.0904, 0.7595], ["O", 0.0111, 0.1675, 0.6788], ["O", 0.6683, 0.0198, 0.9062], ["Lu", 0.6683, 0.1644, 0.6539], ["O", 0.8457, 0.1701, 0.6286], ["O", 0.6757, 0.3444, 0.6283], ["Mg", 0.8485, 0.5122, 0.6532], ["O", 0.7535, 0.2879, 0.783], ["O", 0.9577, 0.2925, 0.7425], ["O", 0.666, 0.8419, 0.6295], ["O", 0.3361, 0.6645, 0.6299], ["Mg", 0.1804, 0.6861, 0.948], ["O", 0.7607, 0.2178, 0.842], ["O", 0.8299, 0.1641, 0.9627], ["Mg", 0.8732, 0.1872, 0.7042], ["Lu", 0.053, 0.3794, 0.657], ["Mg", 0.6472, 0.0159, 0.8241], ["Lu", 0.1536, 0.3253, 0.7615], ["Mg", 0.1909, 0.674, 0.8852], ["O", 0.03, 0.1923, 0.9128], ["Lu", 0.4211, 0.5958, 0.9371], ["O", 0.3684, 0.4801, 0.7446], ["O", 0.9377, 0.8419, 0.8469], ["Mg", 0.8524, 0.6746, 0.767], ["Mg", 0.4754, 0.4013, 0.8422], ["Mg", 0.8176, 0.1743, 0.8796], ["Mg", 0.8388, 0.0039, 0.6524], ["Lu", 0.0067, 0.3537, 0.9373], ["O", 0.6383, 0.8075, 0.9639], ["O", 0.1691, 0.8479, 0.6288], ["O", 0.1785, 0.7909, 0.9143], ["O", 0.6777, 0.5011, 0.6801], ["Lu", 0.7411, 0.7042, 0.8764], ["O", 0.8309, 0.6115, 0.9072], ["O", 0.8421, 0.3356, 0.6809], ["O", 0.3397, 0.0113, 0.7479], ["Lu", 0.6588, 0.4565, 0.9365], ["O", 0.5079, 0.1912, 0.6788], ["O", 0.9911, 0.9907, 0.6285], ["Mg", 0.5118, 0.3339, 0.6509]]}, "definitions": "The barrier for holes is the channel's valence edge less the insulator's, and that for electrons is the insulator's conduction edge less the channel's. By our own rule, the glass's valence edge passes over one filled level for every 20 anions, which in oxides usually puts it 0.2 to 0.7 eV under the highest, and with nitrogen can put it further. Its conduction edge passes over up to as many empty levels that are spread over fewer than ten atoms.", "run_times": ["r²SCAN and HSE06 on the channel's crystal (8 atoms): 8 s on 16 vCPUs (Intel Xeon).", "melt, quench and vibrations of the glass with PET-MAD, 6 runs (110 atoms): 1,781 to 2,614 s each on 4 vCPUs (AMD EPYC).", "r²SCAN relaxation of the glass in the DFT code, 6 runs (110 atoms): 195 to 637 s each on 16 vCPUs (Intel Xeon).", "levels of the glass in the DFT code, once with HSE06 and twice with dielectric-dependent PBE0, 6 runs (110 atoms): 426 to 888 s each on 16 vCPUs (AMD EPYC, Intel Xeon).", "melt and quench of the insulator on the channel with PET-MAD, 10 runs (290 atoms): 672 to 1,357 s each on 16 vCPUs (AMD EPYC, Intel Xeon).", "r²SCAN relaxation of the stack in the DFT code, 10 runs (386 atoms): 282 to 606 s each on 16 vCPUs (Intel Xeon)."]}